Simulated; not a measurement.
{"formula": "RuCuZn", "space_group": "P4/nmm", "property": "Bader charges", "method": {"name": "r²SCAN, with Bader's analysis of the density", "program": "our DFT code", "known_error": "In our tests on over 100 crystals, our DFT code's and VASP's mean charges of an element differed by 0.01 e in the median, and by about 0.3 e at most, in perchlorates, where our DFT code's match a calculation with all the electrons."}, "notes": ["A Bader charge is not an oxidation state: in a salt it's usually smaller, and in an alloy it also counts how the atoms share the space.", "Our own script averages the atoms' charges, and gives any maximum of the density on a bond between two like atoms of a non-metal or metalloid to those atoms.", "Electrons between the atoms, as in an electride, count as an atom's unless the density has a maximum there."], "values": {"mean_charges_e": {"Ru": -0.13, "Cu": -0.08, "Zn": 0.21}, "mean_basin_volumes_Å3": {"Ru": 14.5, "Cu": 12.2, "Zn": 11.8}}, "structure": {"origin_choice": 2, "cell": {"a": 2.76, "c": 10.115}, "sites": [["Ru", "2c", 0.25, 0.25, 0.0817], ["Cu", "2c", 0.25, 0.25, 0.4237], ["Zn", "2c", 0.25, 0.25, 0.7373]], "relaxed_in": "r²SCAN", "starting_structure": "a calculated one from the Alexandria database"}, "ground_state": {"method": "r²SCAN", "program": "our DFT code", "energy_above_hull_meV_per_atom": 25, "magnetic_order": "none"}, "run_times": {"this_property": ["Our DFT code, r²SCAN single point with Bader charges (6 atoms, 1,176 k-points): 20 s on 4 vCPUs (AMD EPYC)."]}}